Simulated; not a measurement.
{"formula": "NaCdAuTe2", "space_group": "Pccm", "property": "effective masses", "method": {"name": "r²SCAN+rVV10 without spin–orbit coupling or phonons, as the bare bands' conductivity masses, averaged over each edge's carriers at 300 K", "program": "The DFT code and BoltzTraP2 26.3.1", "known_error": "In our tests against HSE06 with spin–orbit coupling, r²SCAN's mean masses were 8% off for the electrons of 12 semiconductors and 13% off for the holes of nine, which were mostly too light."}, "notes": ["A carrier's mass is the harmonic mean over directions.", "The distance to the next band is the least at one k-point, among the states within 0.1 eV of the edge.", "Spin–orbit coupling on its heavy atoms can change the masses markedly.", "Coordinates of k are in the reciprocal axes of the conventional cell.", "The remaining notes are on the crystal's structure and ground state.", "The gap in r²SCAN+rVV10 is typically 20 to 30% too narrow, by our tests.", "With spin–orbit coupling a gap in r²SCAN+rVV10 is usually too narrow, so it needn't be nearer the real one than the gap without."], "structure": {"cell": {"a": 5.243, "b": 7.357, "c": 7.686}, "sites": [["Na", "2e", 0, 0, 0.25], ["Cd", "2h", 0.5, 0.5, 0.25], ["Au", "2d", 0.5, 0, 0], ["Te", "4q", 0.2182, 0.2928, 0]], "relaxed_in": "r²SCAN+rVV10", "starting_structure": "a calculated one from the Alexandria database"}, "values": {"electron_mass_mₑ": 0.31, "electron_masses_by_direction_mₑ": {"along b": 0.22, "along c": 0.24, "along a": 0.87}, "electron_density_of_states_mass_mₑ": 0.35, "effective_density_of_conduction_states_at_300_K_per_cm3": 5.2e+18, "conduction_bottom_at": "Γ", "distance_to_the_next_conduction_band_eV": 0.87, "hole_mass_mₑ": 0.92, "hole_masses_by_direction_mₑ": {"along b": 0.74, "along c": 0.97, "along a": 1.1}, "hole_density_of_states_mass_mₑ": 1.9, "effective_density_of_valence_states_at_300_K_per_cm3": 6.8e+19, "valence_top_at": "zone-boundary point k = (0, 0.5, 0)", "distance_to_the_next_valence_band_eV": 0.0}, "ground_state": {"method": "r²SCAN+rVV10", "program": "dft", "energy_above_hull_meV_per_atom": 42, "magnetic_order": "none"}, "run_times": {"this_property": ["r²SCAN+rVV10 single point with band energies, 6 runs (10 atoms, 45 k-points): from 9 s (bands at 45 k-points) to 26 s (bands at 320 k-points) on 16 vCPUs, summing to 89 s.", "BoltzTraP2, band interpolation and Boltzmann transport (10 atoms, 4 bands, 779 irreducible k-points): 20 s on 4 vCPUs (Intel Xeon).", "Together these used 25 vCPU-minutes."]}}